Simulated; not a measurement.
{"formula": "V2H", "space_group": "C2/m", "property": "Bader charges", "method": {"name": "r²SCAN, with Bader's analysis of the density", "program": "our DFT code", "known_error": "In our tests on over 100 crystals, our DFT code's and VASP's mean charges of an element differed by 0.01 e in the median, and by about 0.3 e at most, in perchlorates, where our DFT code's match a calculation with all the electrons."}, "notes": ["A Bader charge is not an oxidation state: in a salt it's usually smaller, and in an alloy it also counts how the atoms share the space.", "Our own script averages the atoms' charges, and gives any maximum of the density on a bond between two like atoms of a non-metal or metalloid to those atoms.", "Electrons between the atoms, as in an electride, count as an atom's unless the density has a maximum there.", "The remaining notes are on the crystal's structure and ground state.", "A real form can lie above another if it is made at high pressure or temperature. DFT can also misrank two forms, as r²SCAN puts rutile above anatase, and hcp Co above bcc."], "caution": "The crystal's structure or ground state is in some doubt; see the notes after the results.", "structure": {"cell": {"a": 4.423, "b": 2.934, "c": 4.424, "beta": 97.23}, "sites": [["V", "4i", 0.2698, 0, 0.7329], ["H", "2a", 0, 0, 0]], "relaxed_in": "r²SCAN", "starting_structure": "a calculated one from the Materials Project"}, "values": {"mean_charges_e": {"V": 0.36, "H": -0.71}, "mean_basin_volumes_Å3": {"V": 12.0, "H": 4.5}}, "ground_state": {"method": "r²SCAN", "program": "our DFT code", "energy_above_hull_meV_per_atom": 9, "magnetic_order": "none"}, "notes_on_the_results": {"notes": ["The remaining notes are on the crystal's structure and ground state.", "The crystal lies 9 meV per atom above another structure of this formula, one built by analogy with a form of Ta₂H, in space group C222."]}, "run_times": {"this_property": ["Our DFT code, r²SCAN single point with Bader charges (3 atoms, 7,500 k-points): 20 s on 4 vCPUs (AMD EPYC)."]}}